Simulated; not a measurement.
{"material": "amorphous SiO₂/largely crystalline HfO₂ with an oxide layer of 75% Ge and 25% Th", "family": "dipole layers between amorphous silica and largely crystalline hafnia", "design": {"dopant": "Ge", "codopant": "Th", "share": 25}, "added_cations_1e14_per_cm2": {"Ge": 5.44, "Th": 1.81}, "method": "Learned potentials made this structure. NEP89 quenched the two films, and PET-MAD relaxed them, and then, with every mass set to 25 u, melted the middle of the stack at 5000 K, held it at 3200 K for 4.5 ps, cooled it to 1400 K in 9 ps and then to 100 K, and relaxed it. r²SCAN at 500 eV (PAW, Γ point, dipole correction) then relaxed it for up to 12 steps, towards 0.12 eV/Å. Atoms tagged 0 stayed where the potentials put them, and those tagged 2 moved as one body. The undoped stacks' and crystalline oxides' values were calculated beforehand in the DFT code, with the same PAW files. A threshold shift is the vacuum step of a blank, which is the same stack with a layer of HfO₂, less this stack's.", "check_against_measurements": "This method missed its check: for six elements, differences between mean shifts were 0.32 V off, where 0.25 was allowed and predicting no change gives 0.44. That supports a large change's direction, and not its size. The other quantities are unchecked. No measured shift was compared for Ge. No measured shift was compared for Th.", "limits": "There is no silicon channel, gate metal or fixed charge, and the layer was put at the interface by hand. The potentials have no explicit long-range electrostatics. PET-MAD's energies favour large dipoles more than r²SCAN's do, so it probably exaggerates differences between layers. The slab's free faces can set its gap. The melt's height is fixed by an assumed volume for each oxide, which the added thickness mostly repeats.", "note": "This is one small glass. Its step scatters from glass to glass by 0.6 to 1.2 V, depending on the layer, so only the mean of many is a prediction. A state's shares are as the DFT code divides it among the atoms, and another division would give other shares.", "zero_of_the_shifts": "The blank only adds HfO₂ to HfO₂, which should shift nothing, yet its vacuum step lies 0.26 ± 0.05 V from that of the stack with no layer, for an unknown cause. So the zero of these shifts is unsure by about that much, and those from the blank were mostly more negative than the measured ones. This layer's mean shift is negative from the blank and positive from the stack with no layer, so the calculation doesn't show which way it moves a threshold.", "threshold_shift_of_all_cells_V": {"mean": -0.106, "standard_error": 0.07, "cells": 124, "mean_from_the_stack_with_no_layer": 0.166}, "r2SCAN": {"vacuum_step_hafnia_less_silica_eV": -2.628, "slab_gap_eV": 3.711, "highest_filled_state_shares": {"Si": 0.03, "O": 0.95, "Hf": 0.0, "Ge": 0.0, "Th": 0.01}, "lowest_empty_state_shares": {"Si": 0.01, "O": 0.56, "Hf": 0.12, "Ge": 0.29, "Th": 0.01}, "threshold_shift_V": 0.711, "largest_force_left_eV_per_angstrom": 0.068, "dopants": {"Ge": {"effective_coordination_number": 4.03, "oxygen_bond_angstrom": 1.763, "share_of_its_oxygens_on_Si": 0.25, "share_of_its_oxygens_on_Hf": 0.5}, "Th": {"effective_coordination_number": 4.49, "oxygen_bond_angstrom": 2.259, "share_of_its_oxygens_on_Si": 0.78, "share_of_its_oxygens_on_Hf": 0.0}}, "Si_O_Si_bridges": 42, "oxygens_on_one_Si": 12, "O_O_bonds": 0}, "structure_from_the_learned_potentials": {"cell_angstrom": [10.5, 10.5, 29.0], "elements": "Si Si O O Si O Si O O O O O Si O O O Si O O O O Si O O Si O O O O O Si O O O O O O Si O O Si O O O Si O O O O O O Si O Si O O O Si O Si Si O Si Si Si Si Si O Si O Si O O O O Hf O Hf O O Hf O O Hf Hf Hf O Hf Hf O Hf O O O O O O O O Hf Hf O O O Hf Hf O Hf O O O O O Hf O O Hf Hf O O O Hf O O O O O Hf O O O Hf Hf O O O O Hf Hf Hf O O O O O Ge Ge O O O O Ge O Ge O O O O Th O Ge O O O Ge O O Th", "tags": "111011001010100101001111001110011000111011100111001000000111101000000110222122221111121121111222212122212212221121122211112111211122212211212121111111111111111111111111", "positions_angstrom": [[10.365, 8.258, 10.954], [8.415, 2.78, 10.578], [9.608, 7.836, 9.656], [8.092, 8.083, 7.612], [0.074, 2.302, 8.867], [7.409, 8.445, 14.572], [3.524, 4.917, 7.638], [3.116, 3.634, 6.693], [1.04, 0.971, 11.982], [4.098, 6.416, 5.146], [4.919, 4.112, 11.523], [0.769, 2.7, 5.717], [2.594, 1.486, 11.937], [2.774, 8.664, 6.116], [2.64, 6.227, 7.279], [7.044, 3.972, 16.543], [5.498, 5.743, 5.778], [9.978, 3.096, 10.177], [1.29, 6.825, 5.19], [4.812, 10.078, 5.71], [4.675, 9.918, 10.545], [4.274, 5.211, 10.502], [8.759, 3.105, 14.257], [2.948, 1.337, 10.342], [6.309, 0.128, 5.904], [5.06, 5.32, 7.285], [7.736, 6.75, 11.094], [3.233, 6.106, 11.334], [3.482, 4.57, 9.215], [6.863, 2.955, 7.347], [2.055, 2.389, 6.673], [5.127, 1.68, 9.089], [3.663, 0.559, 12.711], [10.346, 6.828, 7.531], [1.585, 2.335, 8.231], [8.13, 5.674, 8.625], [9.584, 9.627, 11.5], [0.333, 0.038, 10.878], [4.599, 7.621, 16.435], [6.619, 6.899, 5.722], [2.791, 3.882, 13.99], [10.489, 0.757, 9.456], [7.591, 4.156, 10.686], [3.594, 10.123, 8.145], [2.75, 7.057, 5.885], [7.754, 1.793, 9.471], [5.648, 5.869, 9.872], [1.238, 9.129, 10.648], [6.418, 1.572, 5.145], [9.166, 7.465, 5.29], [6.054, 2.81, 13.449], [3.431, 10.082, 6.539], [10.021, 4.987, 5.78], [7.791, 7.989, 6.005], [2.642, 0.963, 6.175], [6.151, 4.342, 5.171], [6.517, 0.387, 7.489], [4.493, 9.757, 12.162], [0.012, 6.99, 11.917], [4.071, 0.494, 9.48], [5.538, 4.302, 13.018], [9.66, 3.036, 7.7], [7.234, 5.62, 10.047], [9.029, 7.041, 8.452], [10.364, 6.546, 5.92], [6.956, 3.012, 5.714], [6.589, 1.735, 8.375], [8.534, 3.008, 5.318], [9.867, 3.431, 6.125], [8.341, 1.901, 11.934], [6.513, 9.784, 14.37], [7.341, 9.453, 5.452], [6.079, 7.394, 23.849], [8.472, 9.143, 21.842], [3.272, 0.393, 23.796], [5.795, 3.78, 18.086], [5.75, 2.144, 22.038], [9.888, 0.39, 22.327], [6.079, 0.394, 23.849], [3.222, 9.144, 21.84], [0.491, 7.379, 18.7], [1.687, 2.191, 17.866], [4.393, 3.752, 20.102], [2.972, 2.19, 19.759], [0.312, 3.896, 18.408], [7.223, 9.143, 23.426], [6.736, 9.247, 18.208], [8.274, 2.097, 19.736], [4.637, 7.394, 22.322], [10.118, 3.86, 16.53], [2.935, 9.156, 19.723], [0.165, 10.391, 16.329], [3.692, 8.483, 12.682], [5.75, 5.643, 22.037], [3.221, 2.145, 21.84], [0.83, 0.39, 23.852], [3.221, 5.647, 21.84], [1.713, 5.062, 13.973], [8.52, 3.894, 23.801], [8.181, 5.782, 19.81], [1.975, 5.641, 23.427], [6.079, 3.895, 23.851], [0.5, 9.142, 22.039], [1.917, 7.355, 20.114], [7.224, 5.643, 23.427], [1.974, 2.141, 23.427], [9.627, 7.321, 20.247], [7.224, 2.142, 23.428], [0.829, 3.892, 23.855], [3.27, 3.893, 23.795], [7.022, 7.366, 19.978], [4.359, 7.492, 19.952], [8.471, 2.144, 21.843], [5.527, 7.521, 18.17], [8.723, 5.727, 15.228], [3.271, 7.394, 23.798], [9.887, 7.391, 22.327], [4.638, 3.894, 22.323], [7.049, 0.384, 20.13], [1.851, 3.824, 19.897], [7.111, 4.093, 19.531], [3.11, 5.586, 19.662], [0.499, 5.641, 22.04], [6.823, 1.957, 18.225], [1.597, 5.642, 18.244], [9.557, 9.075, 18.448], [0.499, 2.142, 22.042], [5.689, 0.379, 18.628], [4.708, 5.516, 18.255], [1.816, 0.454, 19.794], [0.831, 7.391, 23.852], [1.976, 9.14, 23.426], [9.887, 3.891, 22.328], [4.244, 4.625, 13.961], [8.52, 7.394, 23.802], [8.52, 0.392, 23.8], [4.354, 0.456, 20.162], [8.124, 9.135, 19.799], [4.639, 0.395, 22.324], [0.264, 0.243, 18.364], [5.749, 9.144, 22.036], [9.562, 0.387, 20.202], [8.471, 5.645, 21.842], [7.313, 6.671, 17.513], [7.492, 0.597, 14.446], [2.914, 1.886, 16.622], [0.578, 8.914, 15.543], [9.597, 3.942, 20.123], [4.262, 2.166, 17.86], [1.582, 9.005, 18.206], [0.04, 8.258, 14.043], [8.601, 3.949, 15.736], [2.322, 8.444, 15.365], [8.842, 6.624, 16.724], [2.788, 3.073, 15.412], [5.973, 9.735, 12.83], [9.695, 2.042, 18.351], [2.585, 2.901, 12.709], [8.279, 6.976, 13.169], [6.66, 5.435, 13.252], [7.604, 2.043, 13.496], [2.912, 0.279, 16.097], [10.35, 7.528, 16.593], [4.185, 9.456, 18.051], [3.826, 9.191, 16.14], [9.521, 5.744, 18.199], [5.297, 9.995, 15.436], [2.119, 7.036, 13.047]]}, "structure_after_r2SCAN": {"cell_angstrom": [10.5, 10.5, 29.0], "elements": "Si Si O O Si O Si O O O O O Si O O O Si O O O O Si O O Si O O O O O Si O O O O O O Si O O Si O O O Si O O O O O O Si O Si O O O Si O Si Si O Si Si Si Si Si O Si O Si O O O O Hf O Hf O O Hf O O Hf Hf Hf O Hf Hf O Hf O O O O O O O O Hf Hf O O O Hf Hf O Hf O O O O O Hf O O Hf Hf O O O Hf O O O O O Hf O O O Hf Hf O O O O Hf Hf Hf O O O O O Ge Ge O O O O Ge O Ge O O O O Th O Ge O O O Ge O O Th", "tags": "111011001010100101001111001110011000111011100111001000000111101000000110222122221111121121111222212122212212221121122211112111211122212211212121111111111111111111111111", "positions_angstrom": [[10.402, 8.248, 10.953], [8.472, 2.736, 10.555], [9.609, 7.804, 9.68], [8.092, 8.083, 7.612], [0.082, 2.297, 8.851], [7.488, 8.29, 14.307], [3.524, 4.917, 7.638], [3.116, 3.634, 6.693], [1.015, 0.988, 11.961], [4.098, 6.416, 5.146], [4.986, 3.95, 11.51], [0.769, 2.7, 5.717], [2.583, 1.443, 11.949], [2.774, 8.664, 6.116], [2.64, 6.227, 7.279], [7.321, 3.778, 16.621], [5.498, 5.743, 5.778], [10.022, 3.102, 10.16], [1.29, 6.825, 5.19], [4.812, 10.078, 5.71], [4.676, 9.906, 10.539], [4.334, 5.079, 10.511], [8.919, 2.938, 14.263], [2.963, 1.332, 10.36], [6.309, 0.128, 5.904], [5.06, 5.32, 7.285], [7.783, 6.669, 11.116], [3.319, 5.959, 11.39], [3.503, 4.532, 9.211], [6.863, 2.955, 7.347], [2.055, 2.389, 6.673], [5.132, 1.679, 9.096], [3.575, 0.434, 12.722], [10.346, 6.828, 7.531], [1.585, 2.335, 8.231], [8.13, 5.674, 8.625], [9.61, 9.605, 11.503], [0.326, 0.036, 10.862], [4.928, 7.434, 16.487], [6.619, 6.899, 5.722], [2.929, 3.78, 14.06], [10.472, 0.751, 9.442], [7.643, 4.104, 10.687], [3.594, 10.123, 8.145], [2.75, 7.057, 5.885], [7.768, 1.77, 9.462], [5.684, 5.781, 9.902], [1.257, 9.14, 10.625], [6.418, 1.572, 5.145], [9.166, 7.465, 5.29], [6.181, 2.567, 13.393], [3.431, 10.082, 6.539], [10.021, 4.987, 5.78], [7.791, 7.989, 6.005], [2.642, 0.963, 6.175], [6.151, 4.342, 5.171], [6.517, 0.387, 7.489], [4.534, 9.735, 12.155], [0.101, 6.98, 11.916], [4.075, 0.489, 9.48], [5.66, 4.068, 12.992], [9.66, 3.036, 7.7], [7.273, 5.562, 10.049], [9.029, 7.041, 8.452], [10.364, 6.546, 5.92], [6.956, 3.012, 5.714], [6.589, 1.735, 8.375], [8.534, 3.008, 5.318], [9.867, 3.431, 6.125], [8.498, 1.842, 11.9], [6.678, 9.688, 14.262], [7.341, 9.453, 5.452], [6.471, 7.148, 23.908], [8.864, 8.897, 21.901], [3.664, 0.147, 23.856], [6.118, 3.551, 18.184], [6.142, 1.898, 22.097], [10.281, 0.144, 22.386], [6.471, 0.148, 23.909], [3.614, 8.899, 21.899], [0.866, 7.137, 18.752], [2.028, 1.991, 17.938], [4.782, 3.5, 20.162], [3.333, 1.963, 19.802], [0.655, 3.647, 18.433], [7.615, 8.897, 23.486], [7.073, 9.002, 18.3], [8.626, 1.873, 19.801], [5.029, 7.148, 22.382], [10.35, 3.593, 16.598], [3.32, 8.929, 19.776], [0.478, 10.186, 16.438], [3.898, 8.373, 12.688], [6.142, 5.397, 22.096], [3.613, 1.899, 21.899], [1.222, 0.144, 23.912], [3.613, 5.401, 21.9], [1.923, 5.025, 14.089], [8.912, 3.648, 23.86], [8.564, 5.539, 19.882], [2.367, 5.395, 23.487], [6.471, 3.649, 23.91], [0.892, 8.896, 22.099], [2.306, 7.104, 20.158], [7.616, 5.397, 23.487], [2.367, 1.895, 23.486], [10.03, 7.057, 20.315], [7.616, 1.896, 23.487], [1.221, 3.646, 23.914], [3.662, 3.647, 23.855], [7.41, 7.106, 20.052], [4.75, 7.296, 20.0], [8.863, 1.899, 21.902], [5.881, 7.277, 18.177], [9.018, 5.509, 15.281], [3.663, 7.148, 23.858], [10.279, 7.145, 22.387], [5.03, 3.648, 22.382], [7.423, 0.149, 20.184], [2.222, 3.594, 19.965], [7.482, 3.862, 19.606], [3.457, 5.35, 19.713], [0.891, 5.395, 22.1], [7.156, 1.744, 18.315], [1.952, 5.392, 18.299], [9.913, 8.828, 18.529], [0.891, 1.896, 22.102], [6.052, 0.145, 18.68], [5.048, 5.298, 18.329], [2.196, 0.234, 19.86], [1.223, 7.145, 23.911], [2.368, 8.894, 23.486], [10.279, 3.645, 22.388], [4.43, 4.399, 14.004], [8.912, 7.148, 23.861], [8.913, 0.146, 23.859], [4.738, 0.214, 20.228], [8.477, 8.889, 19.863], [5.031, 0.149, 22.384], [0.622, 0.008, 18.45], [6.142, 8.898, 22.096], [9.935, 0.143, 20.278], [8.863, 5.4, 21.902], [7.677, 6.496, 17.531], [7.73, 0.437, 14.418], [3.219, 1.724, 16.638], [0.898, 8.738, 15.612], [9.982, 3.702, 20.183], [4.584, 1.977, 17.886], [1.936, 8.78, 18.297], [0.319, 8.166, 14.107], [8.849, 3.731, 15.77], [2.633, 8.26, 15.45], [9.221, 6.38, 16.778], [2.912, 2.936, 15.481], [6.013, 9.901, 12.798], [10.038, 1.796, 18.431], [2.63, 2.829, 12.774], [8.421, 6.688, 13.161], [6.827, 5.151, 13.249], [7.77, 1.883, 13.464], [3.21, 0.105, 16.159], [10.712, 7.307, 16.647], [4.512, 9.275, 18.084], [4.138, 9.011, 16.183], [9.878, 5.515, 18.248], [5.573, 9.825, 15.462], [2.251, 6.971, 13.032]]}, "run_times": ["melt and quench of 2 cells with the learned potential PET-MAD, 64 runs (168 atoms): 2,076 to 5,942 s each on 4 vCPUs (AMD EPYC, Intel Xeon).", "r²SCAN relaxation, 127 runs (168 atoms): 163 to 1,431 s each on 16 vCPUs (AMD EPYC, Intel Xeon).", "HSE06 single point, 4 runs (168 atoms): 518 to 877 s each on 16 vCPUs (AMD EPYC, Intel Xeon)."]}